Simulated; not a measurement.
{"formula": "PdBr2", "space_group": "C2/c", "property": "electronic permittivity and Born charges", "method": {"name": "HSE06 perturbation theory, with the ions held, on the structure from r²SCAN+rVV10", "program": "dft", "known_error": "In our tests of HSE06 on 19 crystals without moments, the electronic permittivity was typically 2% from the measured one, and at worst 35% too low."}, "notes": ["The indices and the reflectance, at normal incidence, hold well below the gap and above the vibrations, and the polarisability is by Clausius and Mossotti's relation. A single permittivity is a mean over directions, and the single index and the reflectance follow from the mean electronic permittivity. The principal indices are listed lowest first, and the birefringence is their spread.", "Tensors have x along a and y in the plane of a and b, and a Born tensor is that of the atom at its site's listed position, with a row for each direction of the field.", "The structure's stability wasn't tested in HSE06.", "The remaining notes are on the crystal's structure and ground state.", "A real form can lie above another if it is made at high pressure or temperature. DFT can also misrank two forms, as r²SCAN puts rutile above anatase, and hcp Co above bcc."], "caution": "Some of these results are doubtful; see the notes after them.", "structure": {"cell": {"a": 12.845, "b": 3.918, "c": 6.519, "beta": 101.43}, "sites": [["Pd", "4a", 0, 0, 0], ["Br", "8f", 0.1327, 0.188, 0.3019]], "relaxed_in": "r²SCAN+rVV10", "starting_structure": "a measured one from the Crystallography Open Database"}, "values": {"electronic_permittivity": 5.05, "refractive_index": 2.25, "principal_refractive_indices": [1.839, 2.225, 2.613], "birefringence": 0.774, "reflectance_below_the_gap": 0.148, "electronic_polarisability_Å3_per_formula_unit": 11.0, "electronic_permittivity_tensor": [[5.0, 0, -0.3], [0, 3.38, 0], [-0.3, 0, 6.78]], "born_charges_e": [{"site": "Pd", "mean": 1.16, "tensor": [[1.02, -0.12, -0.18], [-0.06, 0.42, 0.24], [-0.2, 0.7, 2.04]]}, {"site": "Br", "mean": -0.58, "tensor": [[-0.51, -0.33, 0.09], [-0.25, -0.21, -0.09], [0.1, -0.13, -1.02]]}]}, "ground_state": {"method": "r²SCAN+rVV10", "program": "dft", "energy_above_hull_meV_per_atom": 21, "magnetic_order": "none"}, "notes_on_the_results": {"notes": ["Where the gap without exact exchange is narrow or closed, as it is here, HSE06's electronic permittivity can be far off.", "The remaining notes are on the crystal's structure and ground state.", "The crystal lies 21 meV per atom above another structure of this formula, one built by analogy with a form of PdI₂, in space group P2_1/c.", "In our tests on compounds of Rh, Ir, Pd, Pt or Au with oxygen or a halogen, so narrow a gap in r²SCAN+rVV10 was typically 45 to 65% narrower than HSE06's, which may itself be too wide."]}, "run_times": {"this_property": ["HSE06 single point (6 atoms, 60 k-points): 12 s on 16 vCPUs (AMD EPYC).", "HSE06 DFPT permittivity and Born charges with their ground state (6 atoms, 60 k-points, further k-points of its own for the field's response): 67 s on 16 vCPUs (AMD EPYC).", "Together these used 21 vCPU-minutes."]}}